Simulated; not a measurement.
{"formula": "EuIBr", "space_group": "Pnma", "property": "a calculation that gave no result", "of": {"calculation": "magnetocrystalline anisotropy", "settings": {"functional": "r2SCAN", "self-consistent": true}}, "method": {"name": "magnetocrystalline anisotropy, for the crystal as relaxed in r²SCAN+rVV10", "program": "dft"}, "notes": ["The remaining notes are on the crystal's structure and ground state.", "r²SCAN can make the volume of a compound of divalent Eu 5% too small.", "r²SCAN puts europium's filled 4f states too high, so the real gap may be much wider than r²SCAN's.", "With spin–orbit coupling a gap in r²SCAN+rVV10 is usually too narrow, so it needn't be nearer the real one than the gap without.", "r²SCAN+rVV10 can choose the wrong magnetic order, or give one to a crystal that really has none."], "structure": {"cell": {"a": 8.339, "b": 4.743, "c": 9.686}, "sites": [["Eu", "4c", 0.2265, 0.25, 0.1291], ["I", "4c", 0.4734, 0.25, 0.8327], ["Br", "4c", 0.3554, 0.25, 0.4356]], "relaxed_in": "r²SCAN+rVV10", "starting_structure": "a measured one from the Crystallography Open Database"}, "ground_state": {"method": "r²SCAN+rVV10", "program": "dft", "energy_above_hull_meV_per_atom": 0, "magnetic_order": "ferromagnetic"}, "notes_on_the_results": {"notes": ["The anisotropy is not settled, since the spins' response to spin–orbit coupling comes out unstable. An unstable response may be the method's fault, or the calculated collinear order may be no minimum."]}, "run_times": {"this_calculation": ["r²SCAN single point with force-theorem magnetic anisotropy, stopped by an error, 3 runs (12 atoms, 45 k-points, spin-polarised): 42 to 57 s each on 16 vCPUs (AMD EPYC), summing to 2.5 min."]}}